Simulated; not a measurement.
{"series": "Ions by the loss of CO from MCp(C2H4)(CO), in the gas", "what_changes": "the central atom, M", "about": "These values are gathered from the members' own records, and the series may have further members that aren't given here. A pair of members is compared in the methods that have both. The methods disagree on it if two put it in opposite orders, each by more than any stated margin, and it's otherwise too close to tell if one is within that margin. Signs are counted likewise. A percentage is null where the mean size is within the margin. Agreement between methods doesn't show that they're right.", "quantities": [{"quantity": "the threshold at 0 K of dissociative ionisation, in eV", "methods_and_checks": ["A threshold is the least energy that an electron has to bring for the parts at rest, with no barrier or resonance calculated, and a negative one means that the step gives out energy. Single points in PySCF, in a triple-zeta basis with diffuse functions (quadruple zeta for CCSD(T)), on ωB97X-D3(BJ) structures, with a shared spin–orbit shift and, unless the value is vertical, zero-point energy. A member may never have been made. Each ion has the lowest form that any start reached. Other isomers weren't searched for, and may lie lower. The check that follows covers only the members that are marked as within it. On 16 measured thresholds of dissociative ionisation (of halomethanes, three hydrides and three carbonyls), ωB97M-V is off by a mean of 0.25 eV (2.1%), which passes the limit of 3% that was set beforehand, as do its trends."], "members": [{"member": "e⁻ + RhCp(C2H4)(CO) → RhCp(C2H4)⁺ + CO + 2 e⁻", "ωB97M-V": 8.51, "PBE0-D3(BJ)": 8.81, "r²SCAN-D4": 9.01, "B2GP-PLYP-D3(BJ)": 9.04}, {"member": "e⁻ + IrCp(C2H4)(CO) → IrCp(C2H4)⁺ + CO + 2 e⁻", "note": "ωB97M-V lies 0.30 eV outside the other functionals' range for this value, so the main value is unsure. In smaller compounds of transition metals where it did so, CCSD(T) usually lay towards the others.", "ωB97M-V": 9.3, "PBE0-D3(BJ)": 9.6, "r²SCAN-D4": 9.73, "B2GP-PLYP-D3(BJ)": 9.7}], "agreement": {"margin": 0.05, "all methods": {"on_each_member's_sign": {"agree": 2, "disagree": 0}, "on_each_pair's_order": {"agree": 1, "disagree": 0}}, "PBE0-D3(BJ) against ωB97M-V": {"on_each_member's_sign": {"agree": 2, "disagree": 0}, "on_each_pair's_order": {"agree": 1, "disagree": 0}, "mean_difference": 0.3, "mean_absolute_difference_as_percent_of_the_mean_size": 3.4, "mean_absolute_difference_in_changes_between_members_as_percent_of_their_mean_size": 0.0}, "r²SCAN-D4 against ωB97M-V": {"on_each_member's_sign": {"agree": 2, "disagree": 0}, "on_each_pair's_order": {"agree": 1, "disagree": 0}, "mean_difference": 0.465, "mean_absolute_difference_as_percent_of_the_mean_size": 5.2, "mean_absolute_difference_in_changes_between_members_as_percent_of_their_mean_size": 8.9}, "B2GP-PLYP-D3(BJ) against ωB97M-V": {"on_each_member's_sign": {"agree": 2, "disagree": 0}, "on_each_pair's_order": {"agree": 1, "disagree": 0}, "mean_difference": 0.465, "mean_absolute_difference_as_percent_of_the_mean_size": 5.2, "mean_absolute_difference_in_changes_between_members_as_percent_of_their_mean_size": 16.5}}}, {"quantity": "the threshold at 0 K of dissociative attachment, with the electron on what remains, in eV", "methods_and_checks": ["A threshold is the least energy that an electron has to bring for the parts at rest, with no barrier or resonance calculated, and a negative one means that the step gives out energy. Single points in PySCF, in a triple-zeta basis with diffuse functions (quadruple zeta for CCSD(T)), on ωB97X-D3(BJ) structures, with a shared spin–orbit shift and, unless the value is vertical, zero-point energy. A member may never have been made. Each ion has the lowest form that any start reached. Other isomers weren't searched for, and may lie lower. Thresholds of attachment aren't checked against measurements."], "members": [{"member": "e⁻ + RhCp(C2H4)(CO) → RhCp(C2H4)⁻ + CO", "note": "ωB97M-V lies 0.36 eV outside the other functionals' range for this value, so the main value is unsure. In smaller compounds of transition metals where it did so, CCSD(T) usually lay towards the others.", "ωB97M-V": 0.88, "PBE0-D3(BJ)": 1.23, "r²SCAN-D4": 1.38, "B2GP-PLYP-D3(BJ)": 1.39}, {"member": "e⁻ + IrCp(C2H4)(CO) → IrCp(C2H4)⁻ + CO", "note": "ωB97M-V lies 0.37 eV outside the other functionals' range for this value, so the main value is unsure. In smaller compounds of transition metals where it did so, CCSD(T) usually lay towards the others.", "ωB97M-V": 1.58, "PBE0-D3(BJ)": 1.95, "r²SCAN-D4": 2.02, "B2GP-PLYP-D3(BJ)": 1.97}], "agreement": {"margin": 0.05, "all methods": {"on_each_member's_sign": {"agree": 2, "disagree": 0}, "on_each_pair's_order": {"agree": 1, "disagree": 0}}, "PBE0-D3(BJ) against ωB97M-V": {"on_each_member's_sign": {"agree": 2, "disagree": 0}, "on_each_pair's_order": {"agree": 1, "disagree": 0}, "mean_difference": 0.36, "mean_absolute_difference_as_percent_of_the_mean_size": 29.3, "mean_absolute_difference_in_changes_between_members_as_percent_of_their_mean_size": 2.9}, "r²SCAN-D4 against ωB97M-V": {"on_each_member's_sign": {"agree": 2, "disagree": 0}, "on_each_pair's_order": {"agree": 1, "disagree": 0}, "mean_difference": 0.47, "mean_absolute_difference_as_percent_of_the_mean_size": 38.2, "mean_absolute_difference_in_changes_between_members_as_percent_of_their_mean_size": 8.6}, "B2GP-PLYP-D3(BJ) against ωB97M-V": {"on_each_member's_sign": {"agree": 2, "disagree": 0}, "on_each_pair's_order": {"agree": 1, "disagree": 0}, "mean_difference": 0.45, "mean_absolute_difference_as_percent_of_the_mean_size": 36.6, "mean_absolute_difference_in_changes_between_members_as_percent_of_their_mean_size": 17.1}}}]}